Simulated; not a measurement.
{"formula": "Ta2NbSe6", "space_group": "C2/m", "property": "relaxed structure and formation energy", "method": {"name": "r²SCAN+rVV10", "program": "dft", "known_error": "On layered crystals in our tests, it missed measured formation enthalpies by 0.08 eV per atom and volumes by 1.9% on average. Its competing phases and elements may have used any of our builds. Put on one zero, their energies agreed within 0.13 meV per atom in nine of ten, but about one magnetic run in fifty ended in another state."}, "notes": ["A learned potential took the relaxation's first steps, and DFT finished it. No distortion of lower symmetry was looked for, except any that an order of spins or orbitals brings, so the crystal may be unstable against one.", "The values with spin–orbit coupling rest on a further run, with no atom moved. All the others leave it out.", "The hull is built from a list of measured and predicted phases of these elements, in the same method. Most of those were relaxed by a learned potential and then loosely by DFT, which in a few left the potential's cell as it was.", "In our tests the cohesive energies of 22 transition metals missed by 0.4 eV per atom on average, and a compound carries its elements' errors in proportion.", "The states at the Fermi level are averaged over about 0.1 eV.", "A label such as Se1 counts that element's sites, in the structure's order.", "The formation energy is relative to bcc Ta, bcc Nb and trigonal Se.", "Our list of phases has no other structure of this formula, so none was compared."], "values": {"formation_energy_eV_per_atom": -0.94, "energy_above_hull_meV_per_atom": 23, "cohesive_energy_eV_per_atom": 5.35, "band_gap_eV": 0.0, "states_at_fermi_level_per_eV_per_atom": 0.41, "unenhanced_sommerfeld_coefficient_mJ_per_K2_per_mol_of_atoms": 0.97, "density_g_per_cm3": 7.56, "volume_Å3_per_atom": 22.67, "magnetic_order": "none", "formation_energy_with_spin_orbit_eV_per_atom": -0.938, "band_gap_with_spin_orbit_eV": 0.0, "states_at_fermi_level_with_spin_orbit_per_eV_per_atom": 0.42, "dimensions_of_bonding": 2, "is_polar": false, "nearest_neighbours_Å": {"Ta–Se": 2.5, "Nb–Se": 2.63}, "neighbours": {"Ta": "6 Se at 2.50 to 2.72 Å and 2 Nb at 3.28 Å [TaSe₆ octahedron, angles 83 to 104°]", "Nb": "6 Se (4 at 2.63 and 2 at 2.64 Å), 4 Ta at 3.28 Å and 2 Nb at 3.49 Å [NbSe₆ octahedron, angles 82 to 98°]", "Se1": "2 Ta at 2.56 Å and 1 Nb at 2.64 Å", "Se2": "3 Ta (2 at 2.60 and 1 at 2.72 Å)", "Se3": "1 Ta at 2.50 Å and 2 Nb at 2.63 Å"}, "shortest_distances_of_other_pairs_Å": {"Ta–Ta": 3.49}, "lowest_mixture_of_other_formulas": [{"formula": "TaSe2", "space_group": "P6_3/mmc", "share_of_atoms": 0.556, "formation_energy_eV_per_atom": -0.938, "structure_is_from": "the Materials Project"}, {"formula": "TaNb3Se8", "space_group": "Pm", "share_of_atoms": 0.444, "formation_energy_eV_per_atom": -0.993, "structure_is_by_analogy": true}], "energy_above_that_mixture_meV_per_atom": 23}, "structure": {"cell": {"a": 16.437, "b": 3.493, "c": 7.544, "beta": 109.61}, "sites": [["Ta", "4i", 0.3479, 0, 0.6934], ["Nb", "2a", 0, 0, 0], ["Se", "4i", 0.1689, 0, 0.0732], ["Se", "4i", 0.1722, 0, 0.5735], ["Se", "4i", 0.4937, 0, 0.2551]], "relaxed_in": "r²SCAN+rVV10", "before_relaxation": {"source": "a calculated one from the Alexandria database", "space_group": "C2/m", "cell": {"a": 17.33, "b": 3.488, "c": 7.832, "beta": 112.88}, "sites": [["Ta", "4i", 0.348, 0, 0.6957], ["Nb", "2a", 0, 0, 0], ["Se", "4i", 0.1637, 0, 0.0725], ["Se", "4i", 0.177, 0, 0.5703], ["Se", "4i", 0.499, 0, 0.2535]]}}, "notes_on_the_results": {"notes": ["Through its 6 Se, Ta shares edges with 4 Ta and 2 Nb. Through its 6 Se, Nb shares edges with 4 Ta and 2 Nb.", "The strongest bonds, judged by their lengths, form layers, and the shortest contact between those is Se–Se at 3.63 Å.", "No lower state came from starting with parallel or opposed spins. The first, coarse run had moments, which died in the relaxation."]}, "run_times": {"relaxation_and_ground_state": ["The learned potential PET-MAD, first guess at the structure, which DFT may not use (9 atoms): 13 s on 4 vCPUs (AMD EPYC).", "r²SCAN+rVV10 single point, 3 runs (9 atoms): from 10 s (60 k-points, spin-polarised) to 16 s (192 k-points, light settings) on 4 vCPUs (AMD EPYC), summing to 39 s.", "r²SCAN+rVV10 single point, 7 runs (spin-polarised, light settings): from 7 s (9 atoms, 160 k-points) to 50 s (18 atoms, 96 k-points) on 16 vCPUs (AMD EPYC), summing to 2.6 min.", "r²SCAN+rVV10 relaxation, 3 runs (9 atoms): from 22 s (450 k-points, 6 steps) to 42 s (192 k-points, spin-polarised, 8 steps) on 16 vCPUs (AMD EPYC), summing to 98 s.", "r²SCAN+rVV10 single point with band energies (9 atoms, 240 k-points, bands at 386 k-points): 15 s on 16 vCPUs (AMD EPYC).", "r²SCAN+rVV10 single point with density of states (9 atoms, 96 k-points, 768-point k-mesh for the density of states): 11 s on 16 vCPUs (AMD EPYC).", "r²SCAN+rVV10+SOC single point with density of states (9 atoms, 96 k-points, 768-point k-mesh for the density of states): 34 s on 16 vCPUs (AMD EPYC).", "Together these used 88 vCPU-minutes."]}}